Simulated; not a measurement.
{"material": "amorphous SiO₂/largely crystalline HfO₂ with an oxide layer of Tb", "family": "dipole layers between amorphous silica and largely crystalline hafnia", "design": {"dopant": "Tb", "codopant": null, "share": 50}, "added_cations_1e14_per_cm2": {"Tb": 7.26}, "method": "Learned potentials made this structure. NEP89 quenched the two films, and PET-MAD relaxed them, and then, with every mass set to 25 u, melted the middle of the stack at 5000 K, held it at 3200 K for 4.5 ps, cooled it to 1400 K in 9 ps and then to 100 K, and relaxed it. r²SCAN in our DFT code at 500 eV (PAW, Γ point, dipole correction) then relaxed it for up to 12 steps, towards 0.12 eV/Å. Atoms tagged 0 stayed where the potentials put them, and those tagged 2 moved as one body. The undoped stacks' and crystalline oxides' values were calculated beforehand in our DFT code, with the same PAW files. A threshold shift is the vacuum step of a blank, which is the same stack with a layer of HfO₂, less this stack's. The learned potential is poor for open 4f shells, so it melted Y in place of Tb, and only the DFT relaxation tells the two apart. There Tb is trivalent, with its 4f electrons held in the core, so their levels are left out of the gap.", "check_against_measurements": "This method missed its check: for six elements, differences between mean shifts were 0.32 V off, where 0.25 was allowed and predicting no change gives 0.44. That supports a large change's direction, and not its size. The other quantities are unchecked. No measured shift was compared for Tb.", "limits": "There is no silicon channel, gate metal or fixed charge, and the layer was put at the interface by hand. The potentials have no explicit long-range electrostatics. PET-MAD's energies favour large dipoles more than r²SCAN's do, so it probably exaggerates differences between layers. The slab's free faces can set its gap. The melt's height is fixed by an assumed volume for each oxide, which the added thickness mostly repeats.", "note": "This is one small glass. Its step scatters from glass to glass by 0.6 to 1.2 V, depending on the layer, so only the mean of many is a prediction. A state's shares are as our DFT code divides it among the atoms, and another division would give other shares.", "caution": "Some of these results are doubtful; see the notes after them.", "zero_of_the_shifts": "The blank only adds HfO₂ to HfO₂, which should shift nothing, yet its vacuum step lies 0.26 ± 0.05 V from that of the stack with no layer, for an unknown cause. So the zero of these shifts is unsure by about that much, and those from the blank were mostly more negative than the measured ones.", "threshold_shift_of_all_cells_V": {"mean": -0.387, "standard_error": 0.08, "cells": 128, "mean_from_the_stack_with_no_layer": -0.123}, "r2SCAN": {"vacuum_step_hafnia_less_silica_eV": -1.013, "slab_gap_eV": 4.033, "highest_filled_state_shares": {"Si": 0.0, "O": 0.94, "Hf": 0.05, "Tb": 0.01}, "lowest_empty_state_shares": {"Si": 0.0, "O": 0.42, "Hf": 0.57, "Tb": 0.0}, "threshold_shift_V": -0.531, "largest_force_left_eV_per_angstrom": 0.344, "dopants": {"Tb": {"effective_coordination_number": 5.05, "oxygen_bond_angstrom": 2.264, "share_of_its_oxygens_on_Si": 0.5, "share_of_its_oxygens_on_Hf": 0.53}}, "Si_O_Si_bridges": 41, "oxygens_on_one_Si": 14, "O_O_bonds": 0}, "structure_from_the_learned_potentials": {"cell_angstrom": [10.5, 10.5, 29.0], "elements": "Si O Si Si Si O O O O Si O O Si O O O O O Si O O Si O O Si Si O Si O Si O O O O Si O O Si O Si O O O Si Si O Si Si Si O Si O O O Si O O O O O O O O Si O O O O O Si O O Hf O Hf O O O O O O Hf O O O Hf Hf O Hf O O Hf Hf Hf O O Hf O Hf O O Hf Hf Hf O Hf O O O Hf O O Hf Hf Hf O O O O O O Hf O O Hf O O O O O O O O O O Hf O O Hf Hf O O O O Tb O O Tb Tb O Tb O O O Tb O O Tb Tb O Tb O O O", "tags": "00001001110001000001110011011001110110111000011011000011100110111100100022121212221221212222211121112112212222112212212112211122222111111211111111111111111111111111", "positions_angstrom": [[8.664, 9.329, 6.24], [10.185, 8.838, 6.179], [7.684, 6.596, 6.093], [7.259, 2.282, 8.519], [7.6, 0.086, 14.157], [2.057, 10.131, 6.161], [5.978, 1.662, 7.725], [2.51, 5.62, 11.314], [3.998, 7.703, 11.986], [2.743, 2.332, 9.155], [9.453, 3.037, 5.246], [3.985, 9.291, 7.636], [4.941, 5.082, 6.266], [8.181, 2.856, 12.117], [10.035, 4.465, 7.495], [1.264, 8.725, 8.224], [8.048, 9.364, 7.76], [1.68, 3.224, 8.292], [7.469, 8.053, 8.559], [3.437, 10.473, 12.396], [3.318, 7.444, 9.286], [9.918, 6.709, 13.602], [6.226, 5.941, 5.75], [8.746, 0.332, 5.629], [5.182, 4.411, 9.243], [4.035, 6.07, 11.636], [8.416, 2.32, 7.403], [7.265, 1.704, 11.529], [4.042, 3.261, 9.445], [5.539, 1.998, 6.179], [4.389, 0.881, 5.909], [0.141, 5.756, 12.471], [0.706, 7.314, 10.392], [7.624, 1.434, 9.904], [3.386, 0.126, 6.95], [2.182, 1.713, 10.561], [0.442, 4.814, 9.955], [2.026, 5.938, 6.113], [7.095, 1.565, 14.626], [3.663, 9.2, 11.409], [6.667, 3.722, 9.102], [6.88, 1.986, 5.256], [7.811, 8.13, 5.491], [4.512, 8.522, 8.937], [0.859, 4.606, 8.409], [5.72, 1.83, 11.874], [2.083, 1.045, 12.046], [1.22, 8.806, 6.603], [0.941, 5.837, 11.084], [5.025, 5.504, 10.465], [9.922, 4.499, 5.866], [8.8, 5.603, 5.471], [1.813, 5.718, 7.714], [5.887, 7.891, 8.418], [4.333, 5.255, 14.609], [2.449, 2.118, 13.198], [6.573, 9.367, 14.637], [4.932, 5.23, 7.869], [3.539, 5.602, 5.648], [2.214, 9.272, 10.638], [0.708, 0.231, 12.378], [0.9, 5.006, 5.35], [4.772, 9.45, 10.248], [1.854, 8.123, 9.559], [8.077, 8.255, 10.036], [7.756, 0.211, 12.403], [4.967, 3.49, 5.955], [1.839, 7.519, 5.86], [10.461, 6.978, 17.512], [8.409, 1.913, 5.832], [7.998, 6.759, 7.707], [3.024, 1.074, 8.194], [6.276, 5.274, 22.228], [7.388, 3.524, 21.938], [5.288, 3.539, 19.491], [10.109, 0.021, 21.74], [2.04, 1.46, 15.908], [7.718, 1.775, 23.752], [0.36, 5.059, 15.931], [4.909, 1.771, 23.704], [10.108, 3.517, 21.736], [3.612, 0.021, 23.327], [0.489, 7.453, 14.568], [2.14, 0.02, 21.935], [7.389, 0.026, 21.938], [2.195, 9.125, 18.399], [1.024, 1.771, 22.217], [6.058, 5.608, 20.004], [1.026, 8.771, 22.22], [2.467, 8.772, 23.75], [2.467, 1.774, 23.743], [8.864, 3.521, 23.325], [1.026, 5.27, 22.218], [9.227, 3.166, 19.777], [7.41, 3.504, 19.003], [8.881, 8.459, 19.368], [6.277, 8.775, 22.226], [8.166, 3.706, 16.302], [7.244, 7.146, 19.009], [8.851, 5.766, 19.272], [4.86, 0.024, 21.744], [3.592, 1.872, 17.151], [1.509, 6.824, 16.193], [8.863, 0.023, 23.327], [7.72, 5.272, 23.754], [1.932, 3.587, 19.238], [10.161, 1.772, 23.696], [4.91, 5.273, 23.703], [2.138, 7.021, 21.936], [6.273, 1.774, 22.227], [4.609, 0.806, 15.658], [2.855, 5.73, 15.117], [3.612, 7.02, 23.328], [3.61, 3.521, 23.327], [9.85, 10.223, 19.55], [10.107, 7.02, 21.736], [4.91, 8.771, 23.7], [8.749, 1.319, 19.076], [2.467, 5.271, 23.748], [0.708, 2.018, 20.099], [5.957, 1.656, 20.138], [8.866, 7.022, 23.328], [7.72, 8.778, 23.753], [0.952, 5.226, 20.165], [4.144, 6.848, 19.631], [3.623, 8.858, 19.887], [4.859, 7.022, 21.743], [10.162, 5.269, 23.693], [4.859, 3.521, 21.744], [2.139, 3.523, 21.931], [10.162, 8.766, 23.696], [0.53, 10.192, 17.999], [0.877, 8.78, 20.112], [5.308, 7.418, 18.12], [2.255, 7.048, 18.562], [0.06, 6.933, 19.518], [3.615, 4.86, 19.552], [7.388, 7.025, 21.943], [5.15, 10.319, 19.58], [9.243, 5.146, 17.158], [3.679, 10.484, 18.02], [6.298, 8.734, 20.145], [7.772, 6.745, 17.055], [2.626, 8.56, 16.432], [8.57, 3.396, 14.159], [5.496, 6.228, 15.14], [8.805, 5.747, 14.333], [0.565, 0.472, 14.695], [4.663, 1.812, 13.743], [2.389, 3.571, 17.314], [7.226, 1.938, 17.367], [6.257, 10.375, 17.847], [10.318, 3.776, 18.295], [8.986, 7.867, 12.949], [9.248, 9.307, 11.443], [3.499, 2.271, 19.28], [4.482, 5.328, 12.975], [7.313, 7.24, 15.004], [4.917, 9.354, 16.405], [4.258, 3.647, 14.895], [1.728, 3.526, 15.153], [5.313, 2.932, 17.547], [10.405, 2.466, 14.474], [9.046, 10.23, 14.732]]}, "structure_after_r2SCAN": {"cell_angstrom": [10.5, 10.5, 29.0], "elements": "Si O Si Si Si O O O O Si O O Si O O O O O Si O O Si O O Si Si O Si O Si O O O O Si O O Si O Si O O O Si Si O Si Si Si O Si O O O Si O O O O O O O O Si O O O O O Si O O Hf O Hf O O O O O O Hf O O O Hf Hf O Hf O O Hf Hf Hf O O Hf O Hf O O Hf Hf Hf O Hf O O O Hf O O Hf Hf Hf O O O O O O Hf O O Hf O O O O O O O O O O Hf O O Hf Hf O O O O Tb O O Tb Tb O Tb O O O Tb O O Tb Tb O Tb O O O", "tags": "00001001110001000001110011011001110110111000011011000011100110111100100022121212221221212222211121112112212222112212212112211122222111111211111111111111111111111111", "positions_angstrom": [[8.664, 9.329, 6.24], [10.185, 8.838, 6.179], [7.684, 6.596, 6.093], [7.259, 2.282, 8.519], [7.827, 0.109, 13.987], [2.057, 10.131, 6.161], [5.978, 1.662, 7.725], [2.559, 5.622, 11.25], [3.996, 7.734, 11.969], [2.733, 2.33, 9.143], [9.453, 3.037, 5.246], [3.985, 9.291, 7.636], [4.941, 5.082, 6.266], [8.414, 2.868, 11.952], [10.035, 4.465, 7.495], [1.264, 8.725, 8.224], [8.048, 9.364, 7.76], [1.68, 3.224, 8.292], [7.469, 8.053, 8.559], [3.421, 10.549, 12.354], [3.317, 7.446, 9.278], [10.098, 6.728, 13.528], [6.226, 5.941, 5.75], [8.746, 0.332, 5.629], [5.179, 4.406, 9.237], [4.077, 6.106, 11.562], [8.416, 2.32, 7.403], [7.437, 1.724, 11.46], [4.029, 3.262, 9.475], [5.539, 1.998, 6.179], [4.389, 0.881, 5.909], [0.24, 5.616, 12.479], [0.715, 7.268, 10.379], [7.682, 1.417, 9.838], [3.386, 0.126, 6.95], [2.056, 1.631, 10.439], [0.44, 4.782, 9.95], [2.026, 5.938, 6.113], [7.594, 1.603, 14.552], [3.626, 9.238, 11.408], [6.659, 3.711, 9.1], [6.88, 1.986, 5.256], [7.811, 8.13, 5.491], [4.512, 8.522, 8.937], [0.859, 4.606, 8.409], [5.913, 1.866, 11.89], [2.038, 1.14, 11.991], [1.22, 8.806, 6.603], [0.984, 5.791, 11.063], [5.063, 5.567, 10.385], [9.922, 4.499, 5.866], [8.8, 5.603, 5.471], [1.813, 5.718, 7.714], [5.887, 7.891, 8.418], [4.534, 5.298, 14.464], [2.519, 2.429, 12.813], [6.588, 9.556, 14.327], [4.932, 5.23, 7.869], [3.539, 5.602, 5.648], [2.164, 9.246, 10.656], [0.76, 0.286, 12.461], [0.9, 5.006, 5.35], [4.724, 9.479, 10.232], [1.852, 8.105, 9.556], [8.11, 8.278, 10.015], [7.952, 0.253, 12.269], [4.967, 3.49, 5.955], [1.839, 7.519, 5.86], [10.607, 7.194, 17.156], [8.409, 1.913, 5.832], [7.998, 6.759, 7.707], [3.024, 1.074, 8.194], [6.347, 5.504, 21.812], [7.458, 3.754, 21.522], [5.397, 3.811, 19.131], [10.18, 0.251, 21.324], [2.616, 1.469, 15.28], [7.789, 2.005, 23.336], [0.591, 5.241, 15.594], [4.98, 2.001, 23.288], [10.179, 3.746, 21.32], [3.682, 0.251, 22.911], [0.714, 7.634, 14.255], [2.21, 0.25, 21.519], [7.46, 0.256, 21.522], [2.31, 9.339, 17.993], [1.095, 2.001, 21.801], [6.124, 5.879, 19.57], [1.097, 9.001, 21.804], [2.538, 9.002, 23.334], [2.538, 2.003, 23.327], [8.935, 3.751, 22.909], [1.097, 5.5, 21.802], [9.258, 3.37, 19.351], [7.477, 3.736, 18.669], [8.971, 8.775, 18.955], [6.348, 9.005, 21.81], [8.276, 3.884, 16.034], [7.338, 7.45, 18.58], [8.879, 6.064, 18.886], [4.931, 0.254, 21.328], [3.792, 2.136, 16.824], [1.734, 6.974, 15.927], [8.934, 0.253, 22.911], [7.791, 5.502, 23.338], [1.998, 3.793, 18.866], [10.232, 2.002, 23.28], [4.981, 5.502, 23.286], [2.209, 7.251, 21.52], [6.344, 2.004, 21.811], [5.215, 1.18, 15.602], [3.119, 5.914, 14.962], [3.683, 7.25, 22.912], [3.68, 3.751, 22.911], [9.985, 10.519, 19.092], [10.178, 7.25, 21.32], [4.981, 9.001, 23.284], [8.847, 1.532, 18.559], [2.538, 5.501, 23.332], [0.773, 2.173, 19.678], [6.05, 1.875, 19.724], [8.937, 7.251, 22.912], [7.791, 9.007, 23.337], [1.069, 5.517, 19.742], [4.282, 7.072, 19.192], [3.698, 9.052, 19.485], [4.93, 7.251, 21.327], [10.233, 5.499, 23.277], [4.93, 3.751, 21.328], [2.21, 3.753, 21.515], [10.233, 8.996, 23.28], [0.635, 10.452, 17.439], [0.977, 9.026, 19.64], [5.41, 7.694, 17.653], [2.52, 7.29, 17.966], [0.045, 7.168, 19.144], [3.687, 5.094, 19.094], [7.459, 7.255, 21.527], [5.23, 10.542, 19.208], [9.355, 5.408, 16.695], [3.787, 10.714, 17.648], [6.329, 8.908, 19.767], [7.925, 7.049, 16.678], [2.573, 8.947, 15.953], [8.899, 3.404, 13.986], [5.773, 6.192, 14.908], [9.013, 5.866, 14.409], [0.759, 0.235, 14.987], [4.585, 1.846, 13.583], [2.353, 3.584, 16.935], [7.205, 2.086, 16.904], [6.416, 10.449, 17.588], [10.382, 4.074, 17.956], [9.062, 7.704, 12.734], [9.43, 9.293, 11.392], [3.59, 2.504, 18.927], [4.59, 5.315, 12.834], [7.443, 7.442, 14.624], [5.062, 9.557, 16.097], [4.338, 3.704, 14.758], [1.859, 3.582, 14.766], [5.4, 3.298, 17.215], [10.581, 2.3, 14.618], [9.178, 9.923, 14.501]]}, "notes_on_the_results": {"known_limit": "Where our DFT code holds a lanthanide's 4f shell in the core, it uses pslibrary's PAW files with an added f projector. That projector was set by agreement with VASP, so a repeat in VASP isn't wholly independent. "}, "run_times": ["melt and quench of 2 cells with the learned potential PET-MAD, 64 runs (164 atoms): 2,140 to 5,360 s each on 4 vCPUs (AMD EPYC, Intel Xeon).", "r²SCAN relaxation in our DFT code, 128 runs (164 atoms): 125 to 1,209 s each on 16 vCPUs (AMD EPYC, Intel Xeon).", "HSE06 single point in our DFT code, 4 runs (164 atoms): 485 to 1,834 s each on 16 vCPUs (AMD EPYC, Intel Xeon)."]}